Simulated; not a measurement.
{"formula": "CoRhZnGe", "space_group": "F-43m", "property": "altermagnetism and spin splitting", "method": {"name": "r²SCAN", "program": "dft", "known_error": "Its classing of a given order agreed with a second analysis for all 137 antiferromagnets in our tests, so it is as sure as the calculated order and structure."}, "notes": ["The remaining notes are on the crystal's structure and ground state.", "r²SCAN puts the magnetic metals Cr, Fe and Co too low in energy beside many of their compounds, so one that has been made can seem unstable, most of all where that element is among its competing phases.", "r²SCAN can give a metal moments that are too large, or that the real one lacks, and can choose the wrong order."], "structure": {"cell": {"a": 5.879}, "sites": [["Co", "4a", 0, 0, 0], ["Rh", "4b", 0.5, 0.5, 0.5], ["Zn", "4c", 0.25, 0.25, 0.25], ["Ge", "4d", 0.75, 0.75, 0.75]], "relaxed_in": "r²SCAN", "starting_structure": "a calculated one from the Open Quantum Materials Database"}, "values": {"is_altermagnet": false, "largest_spin_moment_within_a_sphere_μB": 1.27}, "ground_state": {"method": "r²SCAN", "program": "dft", "energy_above_hull_meV_per_atom": 74, "magnetic_order": "antiferromagnetic"}, "notes_on_the_results": {"notes": ["In the calculated order, spins are opposed in 2/3 of the Co–Co pairs at 4.16 Å and in none at 5.88 Å. The real crystal's pattern can be another.", "It isn't an altermagnet, since a translation takes one spin's atoms to the other's, which makes the two spins' bands the same at every k-point. None of the orders that were searched is one."]}}